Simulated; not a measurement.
{"formula": "Y7S8", "space_group": "Fm-3m", "property": "optical response and colour of a metal", "method": {"name": "r²SCAN", "program": "dft", "known_error": "In our tests on 21 metals, its reflectance near 633 nm missed the measured one by 4 percentage points in the median, but by 19 to 28 in copper, TiN and AuAl₂, and in an earlier test by 38 in VN."}, "notes": ["The spectrum is that of independent particles, without local fields or spin–orbit coupling. The free electrons' damping isn't calculated, but taken as 0.1 eV. The transitions between bands are smeared by 0.1 eV, and their lifetimes, which would smooth peaks and dips, are left out.", "A reflectance is a flat surface's at normal incidence, and the colour is that of its mirror reflection in daylight. They and ε are means over polarisations. The film is free-standing and has that mean ε, and the sunlight is AM1.5G. The sphere is far smaller than the wavelength, and a value for a range is a mean over photon energy. The dip is the lowest clear local minimum from 390 to 750 nm, and its place is only rough.", "The lowest plasmon is taken as the first energy at which ε₁ rises through zero with an ε₂ under 2, or under 5 if that zero is sharp. The strongest peak of energy loss can lie far higher."], "structure": {"cell": {"a": 11.032}, "sites": [["Y", "4a", 0, 0, 0], ["Y", "24d", 0, 0.25, 0.25], ["S", "8c", 0.25, 0.25, 0.25], ["S", "24e", 0.2496, 0, 0]], "relaxed_in": "r²SCAN", "starting_structure": "a guess, made by putting other elements into another crystal's structure, and relaxing or resizing it with learned potentials"}, "values": {"unscreened_plasma_energy_of_free_electrons_eV": 4.48, "lowest_plasmon_eV": 2.38, "interband_onset_eV": null, "width_of_clear_window_above_plasmon_eV": 1.24, "reflectance_percent": {"450 nm": 3, "550 nm": 36, "633 nm": 69, "650 nm": 72}, "permittivity_at_633_nm": {"ε1": -2.8, "ε2": 1.3}, "dip_in_reflectance": {"wavelength_nm": 450, "reflectance_percent": 3}, "interband_ε2": {"0.5 eV": 13, "0.75 eV": 8.3, "1 eV": 5.0, "1.25 eV": 2.4, "1.5 eV": 1.3, "2 eV": 1.0, "3 eV": 0.48, "5 eV": 3.4}, "plasmonic_quality_−ε1/ε2_at_633_nm": 2.2, "colour_CIELAB": {"L*": 68, "a*": 22, "b*": 74, "C*": 78}, "sunlight_absorbed_by_an_opaque_piece_percent": 37, "daylight_through_a_10_nm_film_percent": 87, "absorption_of_a_small_sphere_in_water_um2_per_um3": {"400 to 700 nm": 40, "700 to 1350 nm": 12}, "mean_interband_ε2_from_800_to_2500_nm": 5.2}, "ground_state": {"method": "r²SCAN", "program": "dft", "energy_above_hull_meV_per_atom": 0, "magnetic_order": "none"}, "notes_on_the_results": {"notes": ["With the transitions between bands, the lowest plasmon lies at 2.38 eV, where the mean ε₁ rises through zero and ε₂, with the free electrons' part, is 1.1.", "Up to 8 eV, the mean ε₂ of the transitions between bands has local peaks of 3.3 at 4.0 eV and 7.6 at 6.5 eV. It is already over 1 at 0.3 eV, the lowest energy that is looked at, so no onset is given. But it falls under 1 higher up. Counting only energies below 5 eV, it stays there longest from 2.05 eV, and that stretch ends at 3.62 eV. It stays under 1 from the plasmon up to 3.62 eV, which is a clear window of 1.24 eV.", "Between 0.5 and 5 eV, a small sphere of it in water absorbs with its most prominent peak at 1.89 eV, where its cross-section for each volume is 149 μm² per μm³ and ε is −3.4 + 1.3i. The sphere's plasmon needs ε₁ near −3.5 and a small ε₂."]}, "run_times": {"this_property": ["r²SCAN single point with independent-particle optics (15 atoms, 6×6×6 k-mesh, 130 empty bands, k·p interpolation between the k-points): 33 min on 4 vCPUs (AMD EPYC)."]}}